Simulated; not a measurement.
{"formula": "C10H18CuN2O8", "space_group": "P2_1/c", "property": "electric field gradients and quadrupole couplings", "method": {"name": "r²SCAN+rVV10", "program": "dft", "known_error": "In our tests on 74 crystals, none a known magnet or with a U, 83 quadrupole couplings lay typically 10% from the measured ones, but small ones can be far off, and in four salts with nearly degenerate d orbitals Fe's Mössbauer splittings were mostly 1.6 to 3 times too large."}, "notes": ["The gradients are for atoms at rest. Vzz is the tensor's principal value of largest size. A coupling is the size of eQVzz/h, for the isotope's tabulated quadrupole moment Q (Stone, IAEA, INDC(NDS)-0833, 2021). A site's number counts its element's sites in the structure's order.", "The gradients are those of the magnetic state, whose order, uneven filling of the orbitals or slight distortion can give a site a gradient or an asymmetry that the structure's symmetry forbids. Where it makes a site's atoms differ, the largest is given. An NQR line leaves out the hyperfine field of that order, which would split it.", "Our tests had no ²H, and no ¹⁴N in a molecule. Where water or a CH₃, NH₃ or NH₄ group turns, a measured coupling is an average, and can be far smaller.", "The remaining notes are on the crystal's structure and ground state.", "r²SCAN binds monovalent Cu in oxides too weakly against divalent Cu and the metal, by about 0.1 eV for each Cu atom in our test against measurement. So it makes Cu₂O unstable against CuO and Cu, though the real one is stable.", "Without a U, the gap in r²SCAN+rVV10 of a compound with moments on an open d shell can be several times too narrow.", "r²SCAN+rVV10 can choose the wrong magnetic order, or give one to a crystal that really has none."], "caution": "Some of these results are doubtful; see the notes after them.", "structure": {"cell": {"a": 8.417, "b": 7.676, "c": 11.965, "beta": 118.22}, "sites": [["N", "4e", 0.4537, 0.2289, 0.9425], ["H", "4e", 0.077, 0.0053, 0.2283], ["H", "4e", 0.0766, 0.6896, 0.6892], ["H", "4e", 0.2163, 0.103, 0.8362], ["H", "4e", 0.2865, 0.7093, 0.4026], ["H", "4e", 0.366, 0.2057, 0.7482], ["H", "4e", 0.3689, 0.5764, 0.9454], ["H", "4e", 0.3981, 0.6713, 0.6526], ["H", "4e", 0.4578, 0.7129, 0.8679], ["H", "4e", 0.4925, 0.6145, 0.179], ["Cu", "2a", 0, 0, 0], ["C", "4e", 0.0011, 0.5493, 0.0812], ["C", "4e", 0.0138, 0.6251, 0.9729], ["C", "4e", 0.3088, 0.1455, 0.9335], ["C", "4e", 0.4069, 0.7097, 0.936], ["C", "4e", 0.4848, 0.2484, 0.8339], ["O", "4e", 0.0046, 0.6086, 0.1796], ["O", "4e", 0.031, 0.7269, 0.4364], ["O", "4e", 0.117, 0.5711, 0.6802], ["O", "4e", 0.2781, 0.1169, 0.0232]], "relaxed_in": "r²SCAN+rVV10", "starting_structure": "a measured one from the Crystallography Open Database"}, "values": {"sites": {"N": {"Vzz_1e21_V_per_m2": -7.72, "asymmetry": 0.1, "isotope": "14N", "quadrupole_coupling_size_MHz": 3.82, "highest_NQR_line_MHz": 2.96}, "H1": {"Vzz_1e21_V_per_m2": 3.22, "asymmetry": 0.1, "isotope": "2H", "quadrupole_coupling_size_MHz": 0.222, "highest_NQR_line_MHz": 0.172}, "H2": {"Vzz_1e21_V_per_m2": 2.84, "asymmetry": 0.15, "isotope": "2H", "quadrupole_coupling_size_MHz": 0.196, "highest_NQR_line_MHz": 0.154}, "H3": {"Vzz_1e21_V_per_m2": 2.52, "asymmetry": 0.09, "isotope": "2H", "quadrupole_coupling_size_MHz": 0.174, "highest_NQR_line_MHz": 0.135}, "H4": {"Vzz_1e21_V_per_m2": 2.7, "asymmetry": 0.08, "isotope": "2H", "quadrupole_coupling_size_MHz": 0.186, "highest_NQR_line_MHz": 0.143}, "H5": {"Vzz_1e21_V_per_m2": 2.76, "asymmetry": 0.09, "isotope": "2H", "quadrupole_coupling_size_MHz": 0.191, "highest_NQR_line_MHz": 0.147}, "H6": {"Vzz_1e21_V_per_m2": 2.74, "asymmetry": 0.07, "isotope": "2H", "quadrupole_coupling_size_MHz": 0.189, "highest_NQR_line_MHz": 0.145}, "H7": {"Vzz_1e21_V_per_m2": 2.64, "asymmetry": 0.07, "isotope": "2H", "quadrupole_coupling_size_MHz": 0.182, "highest_NQR_line_MHz": 0.14}, "H8": {"Vzz_1e21_V_per_m2": 2.83, "asymmetry": 0.05, "isotope": "2H", "quadrupole_coupling_size_MHz": 0.196, "highest_NQR_line_MHz": 0.149}, "H9": {"Vzz_1e21_V_per_m2": 2.73, "asymmetry": 0.08, "isotope": "2H", "quadrupole_coupling_size_MHz": 0.189, "highest_NQR_line_MHz": 0.145}, "Cu": {"Vzz_1e21_V_per_m2": -18.4, "asymmetry": 0.11, "Vzz_axis": "at 88° to its shortest bond (to O)", "isotope": "63Cu", "quadrupole_coupling_size_MHz": 97.9, "highest_NQR_line_MHz": 49.1}, "C1": {"Vzz_1e21_V_per_m2": 3.35, "asymmetry": 0.43}, "C2": {"Vzz_1e21_V_per_m2": 3.28, "asymmetry": 0.56}, "C3": {"Vzz_1e21_V_per_m2": 3.43, "asymmetry": 0.56}, "C4": {"Vzz_1e21_V_per_m2": 3.17, "asymmetry": 0.2}, "C5": {"Vzz_1e21_V_per_m2": 3.2, "asymmetry": 0.12}, "O1": {"Vzz_1e21_V_per_m2": -11.4, "asymmetry": 0.72, "isotope": "17O", "quadrupole_coupling_size_MHz": 7.06, "highest_NQR_line_MHz": 1.96}, "O2": {"Vzz_1e21_V_per_m2": 10.2, "asymmetry": 0.99, "isotope": "17O", "quadrupole_coupling_size_MHz": 6.31, "highest_NQR_line_MHz": 1.67}, "O3": {"Vzz_1e21_V_per_m2": -11.4, "asymmetry": 0.7, "isotope": "17O", "quadrupole_coupling_size_MHz": 7.07, "highest_NQR_line_MHz": 1.96}, "O4": {"Vzz_1e21_V_per_m2": -13.0, "asymmetry": 0.46, "isotope": "17O", "quadrupole_coupling_size_MHz": 8.07, "highest_NQR_line_MHz": 2.33}}}, "ground_state": {"method": "r²SCAN+rVV10", "program": "dft", "energy_above_hull_meV_per_atom": 211, "magnetic_order": "antiferromagnetic"}, "notes_on_the_results": {"notes": ["Among the atoms of Cu, Vzz lies along 2 different directions.", "By Löwdin's projections, Cu's d orbitals hold 9.27 electrons, and dxy + dx²−y² − (dxz + dyz)/2 − dz² is −0.65, with z along the axis of Vzz. These counts move charge from anions to cations, so they compare only between sites with like neighbours, and to about 0.03 electron. A positive imbalance makes Vzz more positive, but uneven p orbitals, which aren't counted, often outweigh it.", "Where the asymmetry is near 1, Vzz's sign and axis say little.", "The remaining notes are on the crystal's structure and ground state.", "Its volume ends 5% smaller than in the measured structure from which it began. The calculation leaves out thermal and zero-point expansion.", "The spins lie 7.1 Å or more apart and hardly couple, so they would be paramagnetic at all but the lowest temperatures."]}, "run_times": {"this_property": ["r²SCAN+rVV10 single point with electric field gradients (78 atoms, 60 k-points, spin-polarised): 98 s on 16 vCPUs (AMD EPYC).", "r²SCAN+rVV10 single point (78 atoms, 60 k-points, spin-polarised): 2.1 min on 16 vCPUs (AMD EPYC).", "Together these used 59 vCPU-minutes."]}}